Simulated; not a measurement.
{"material": "amorphous Ge₂₄As₁₀Sb₈Te₅₈", "nominal_atomic_percent": {"As": 10.0, "Ge": 24.0, "Sb": 8.0, "Te": 58.0}, "how_its_cells_were_made": "A learned potential (a NEP) cooled 6 melts of about 100 atoms (starting temperature 1200 K) at 0.7 K/ps, under 0.3 GPa, and another, PET-MAD, annealed them. VASP, in r²SCAN+rVV10 without spin, then relaxed each glass's atoms and volume at 0 K. The melts were cooled under a load, which was chosen to bring six trial glasses near their measured densities. So fast a quench leaves more disorder than a real glass has, and the composition may really crystallise or unmix.", "cell": "Number 1 of 6. One cell's values scatter about the glass's.", "atoms_in_the_cell": {"As": 10, "Ge": 24, "Sb": 8, "Te": 58}, "structure": {"method": "A learned potential's quench, last relaxed in r²SCAN+rVV10 by our DFT code.", "cubic_cell_side_angstrom": 14.903, "positions_angstrom": {"As": [[0.08, 9.95, 7.45], [2.5, 9.59, 7.04], [8.17, 7.5, 0.41], [5.18, 8.3, 14.88], [2.38, 5.16, 1.05], [13.12, 2.78, 2.54], [1.95, 1.32, 1.56], [10.54, 8.98, 9.66], [8.55, 9.6, 11.04], [6.96, 4.44, 5.62]], "Ge": [[13.41, 0.75, 6.48], [14.04, 7.97, 3.59], [4.14, 2.3, 2.17], [11.22, 11.33, 10.14], [10.01, 12.88, 2.14], [12.12, 5.96, 14.29], [7.38, 6.86, 2.67], [6.87, 6.11, 9.2], [14.8, 12.26, 8.27], [11.87, 3.82, 4.38], [2.79, 11.21, 0.59], [10.45, 3.75, 11.2], [7.17, 12.88, 5.07], [3.08, 5.65, 3.39], [3.18, 5.28, 9.67], [9.05, 13.01, 12.97], [7.68, 5.7, 13.71], [12.15, 0.51, 2.57], [4.09, 13.24, 1.67], [2.91, 7.4, 0.22], [8.1, 2.21, 6.07], [6.73, 0.42, 4.88], [4.05, 12.94, 7.61], [0.15, 1.48, 13.59]], "Sb": [[7.54, 8.63, 6.47], [5.3, 2.01, 8.65], [1.38, 1.33, 9.7], [13.98, 5.51, 10.94], [14.54, 8.69, 14.72], [8.36, 2.03, 12.03], [4.35, 2.05, 12.6], [14.41, 12.12, 2.08]], "Te": [[0.52, 11.61, 14.18], [2.53, 3.35, 7.93], [14.06, 5.99, 1.14], [0.95, 6.91, 9.29], [1.6, 7.57, 12.92], [6.79, 13.45, 14.17], [12.98, 13.83, 4.46], [6.58, 8.81, 9.53], [14.25, 14.71, 11.56], [5.87, 3.92, 10.97], [4.47, 0.42, 6.18], [13.82, 10.21, 5.15], [5.35, 6.59, 12.84], [12.43, 11.64, 12.41], [8.26, 4.45, 3.35], [10.28, 10.96, 14.01], [8.03, 3.25, 14.56], [1.83, 3.26, 12.05], [10.49, 0.28, 12.98], [12.5, 10.01, 1.98], [14.4, 2.87, 4.86], [10.55, 6.75, 1.26], [9.63, 12.33, 4.78], [12.2, 1.34, 10.43], [8.68, 5.96, 7.05], [11.94, 6.44, 4.89], [4.44, 0.03, 10.47], [2.16, 14.25, 3.24], [11.85, 5.59, 9.02], [3.21, 10.43, 9.46], [6.52, 11.88, 7.36], [1.5, 6.9, 5.06], [2.99, 11.67, 5.38], [8.69, 12.3, 10.4], [12.68, 7.77, 12.45], [7.62, 11.67, 1.29], [2.35, 14.9, 14.24], [10.7, 2.46, 6.31], [4.76, 4.17, 0.44], [4.62, 6.45, 7.69], [3.67, 3.35, 4.48], [5.33, 11.52, 3.46], [8.64, 8.91, 3.72], [5.02, 7.43, 3.63], [8.13, 1.21, 8.46], [9.59, 0.68, 2.29], [4.38, 10.37, 13.55], [12.22, 12.75, 8.2], [12.16, 3.59, 13.3], [6.12, 0.63, 2.34], [0.95, 14.42, 7.14], [9.23, 6.16, 11.68], [10.03, 9.75, 7.2], [14.07, 2.9, 8.86], [1.05, 11.86, 10.59], [13.22, 14.18, 0.52], [1.82, 9.06, 1.98], [13.87, 6.27, 7.04]]}}, "density": {"method": "The volume that VASP's r²SCAN+rVV10 gave after the learned potential's quench.", "known_error": "It was about 4% under the measured density in 32 chalcogenide glasses and films.", "g_per_cm3": 5.45}, "thermal_conductivity": {"method": "Calculated by the harmonic theory of Allen and Feldman, in r²SCAN+rVV10 without spin, by our plane-wave PAW DFT code. That relaxed the cell's atoms again at its volume, to 0.003 eV/Å, and found its force constants by perturbation theory, at 300 eV and Γ. They were interpolated to 4×4×4 wavevectors. The long-ranged forces of the Born charges are left out in this cell, where the filled and empty levels at that k-point, which may be a defect's, lie within 0.5 eV, and the levels there are smeared by 0.05 eV. A mode's diffusivity sums its couplings to the others by the heat flux, and we gave that sum's delta function a Gaussian's standard deviation of 0.3 meV, which is four spacings of the lower half of the modes. The modes have Bose–Einstein statistics, and the structure is frozen at every temperature. Anharmonicity, the long free paths of sound waves, any electrons' heat and a film's interfaces are left out.", "known_error": "It usually reads low, and it failed its check on changes. For about 35 chalcogenide glasses and films at room temperature, it gave a median of about 0.75 of the measured value, and 0.6 to 1.15 for eight in ten. Most bulk selenides read about 0.7, as did Ge₂Sb₂Te₅, the best-measured film, while one laboratory's films and two Te-rich glasses mostly read high. It followed the changes among bulk Ge–Ga–Se glasses, but among like tellurides it did worse than assuming none. Other temperatures are unchecked, and many such glasses soften or crystallise below 600 K.", "at_300_k_w_per_m_k": 0.139, "along_x_y_and_z_at_300_k_w_per_m_k": [0.142, 0.14, 0.135], "by_temperature_w_per_m_k": {"100 K": 0.131, "150 K": 0.136, "200 K": 0.138, "250 K": 0.139, "300 K": 0.139, "400 K": 0.14, "500 K": 0.14, "600 K": 0.14}}, "run_times": ["r²SCAN+rVV10 relaxation, perturbation theory and Allen–Feldman sums in our DFT code (100 atoms): 2,532 s on 16 vCPUs (AMD EPYC)."]}